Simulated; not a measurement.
{"formula": "Li6PS5I", "space_group": "Cc", "property": "phonon spectrum", "method": {"name": "harmonic phonons by finite displacements in r²SCAN", "program": "The DFT code for the forces and phonopy 4.13 for the interpolation, with our own scripts for the force constants and sums", "known_error": "In our tests of r²SCAN on insulators without moments, the highest optical frequency at Γ, without any longitudinal shift, was typically 1.3% from the measured one (91 crystals) and the entropy at 298 K 1.2% (62), with nine in ten within about 6 and 4%, but one soft polar mode was 30% too low."}, "notes": ["The force constants are from frozen waves at 6 distinct wavevectors, on a superlattice that is at least 14 Å across.", "The LO–TO splitting is from Born charges and ε∞ found by perturbation theory with r²SCAN.", "The optical frequencies at Γ are without the shift of the longitudinal modes.", "The sums over the modes are given whether or not the crystal survives to each temperature, and leave out anharmonicity and thermal expansion.", "An instability between the calculated wavevectors could be missed, as could a weak one to a uniform strain.", "The Debye temperature is that of a Debye spectrum with the same mean frequency, and can lie far from the usual one, which rests on the sound waves.", "The dispersion's lines are in the reciprocal axes of the conventional cell, and run from Γ up to the wave that doubles the primitive cell. A point with * is interpolated, which is least sure for the lowest branches, and can make a real mode imaginary. At ζ = 0 the longitudinal modes have their shift for that direction.", "Wavevectors q are in the reciprocal axes of the conventional cell.", "The values leave out spin–orbit coupling.", "The remaining notes are on the crystal's structure and ground state.", "The gap in r²SCAN is typically 20 to 30% too narrow, by our tests."], "caution": "The crystal's structure or ground state is in some doubt; see the notes after the results.", "values": {"has_imaginary_modes": false, "highest_frequency_cm-1": 587, "optical_frequencies_at_gamma_cm-1": [55, 55, 61, 64, 68, 75, 76, 82, 89, 89, 96, 98, 102, 104, 105, 127, 127, 129, 134, 144, 148, 151, 155, 157, 171, 179, 193, 198, 199, 204, 212, 220, 228, 228, 234, 243, 257, 268, 270, 278, 284, 287, 289, 293, 301, 309, 313, 327, 329, 336, 347, 352, 353, 361, 378, 388, 389, 399, 403, 418, 424, 429, 433, 436, 437, 453, 457, 486, 487, 550, 554, 557, 558, 560, 578], "highest_longitudinal_frequency_at_gamma_cm-1": 587, "frequencies_at_zone_boundary_cm-1": {"q = (0, 0, 1/2)": [34, 34, 35, 35, 56, 56, 71, 71, 75, 75, 84, 84, 90, 90, 101, 101, 103, 103, 124, 124, 134, 134, 147, 147, 157, 157, 162, 162, 191, 191, 195, 195, 201, 201, 230, 230, 235, 235, 259, 259, 273, 273, 276, 276, 291, 291, 295, 295, 314, 314, 328, 328, 341, 341, 353, 353, 382, 382, 392, 392, 403, 403, 423, 423, 430, 430, 437, 437, 457, 457, 487, 487, 553, 553, 557, 557, 580, 580], "q = (1, 0, 0)": [47, 52, 54, 55, 59, 60, 68, 69, 81, 81, 87, 91, 96, 104, 104, 108, 115, 124, 125, 128, 134, 139, 146, 148, 160, 167, 173, 181, 183, 186, 190, 191, 207, 210, 222, 228, 229, 230, 241, 254, 260, 262, 272, 272, 287, 290, 303, 309, 310, 318, 334, 337, 342, 346, 360, 363, 374, 376, 387, 388, 398, 398, 418, 423, 427, 427, 436, 442, 456, 467, 491, 494, 543, 548, 551, 554, 576, 578], "q = (1/2, 1/2, 0)": [49, 53, 54, 55, 58, 58, 70, 75, 83, 84, 92, 94, 96, 106, 110, 115, 116, 116, 127, 136, 137, 140, 149, 150, 155, 157, 170, 171, 176, 182, 189, 203, 207, 207, 226, 230, 234, 237, 247, 252, 254, 257, 267, 273, 297, 303, 306, 311, 315, 321, 329, 330, 346, 348, 358, 362, 365, 372, 382, 383, 396, 398, 416, 417, 424, 434, 440, 448, 461, 462, 490, 494, 546, 547, 550, 551, 579, 580], "q = (1, 0, 1/2)": [50, 50, 54, 54, 59, 59, 74, 74, 84, 84, 90, 90, 100, 100, 106, 106, 118, 118, 128, 128, 137, 137, 149, 149, 154, 154, 180, 180, 184, 184, 190, 190, 206, 206, 224, 224, 240, 240, 250, 250, 256, 256, 267, 267, 289, 289, 305, 305, 316, 316, 336, 336, 344, 344, 362, 362, 375, 375, 387, 387, 398, 398, 420, 420, 427, 427, 439, 439, 462, 462, 492, 492, 548, 548, 551, 551, 576, 576], "q = (1/2, 1/2, 1/2)": [50, 52, 54, 56, 57, 59, 64, 72, 78, 80, 89, 96, 101, 102, 106, 115, 117, 122, 128, 134, 139, 144, 147, 152, 155, 163, 169, 171, 173, 185, 191, 198, 202, 212, 227, 231, 233, 235, 245, 246, 260, 265, 266, 271, 296, 304, 307, 312, 314, 318, 329, 331, 343, 347, 357, 361, 367, 372, 382, 384, 395, 397, 417, 418, 424, 433, 440, 449, 459, 462, 490, 494, 544, 546, 549, 552, 579, 582]}, "dispersion_cm-1": {"(ζ, 0, 0)": {"ζ = 0": [0, 0, 0, 54, 55, 61, 64, 68, 75, 78, 82, 89, 89, 96, 98, 102, 104, 105, 127, 128, 129, 135, 144, 148, 151, 157, 157, 171, 179, 195, 198, 200, 204, 217, 223, 228, 229, 234, 249, 257, 268, 270, 278, 287, 289, 290, 293, 301, 309, 313, 327, 329, 336, 347, 353, 361, 378, 384, 388, 389, 400, 403, 418, 424, 429, 433, 437, 447, 455, 457, 485, 488, 550, 554, 558, 560, 578, 581], "ζ = 1/2*": [31, 33, 52, 54, 55, 59, 71, 71, 78, 81, 86, 89, 90, 100, 102, 106, 106, 112, 126, 129, 132, 138, 149, 151, 154, 159, 160, 168, 182, 185, 197, 199, 200, 213, 225, 231, 232, 234, 250, 255, 260, 269, 272, 279, 287, 291, 296, 305, 309, 319, 331, 334, 341, 344, 356, 362, 377, 378, 387, 388, 399, 400, 418, 424, 428, 429, 435, 445, 457, 463, 488, 491, 549, 551, 554, 557, 576, 579], "ζ = 1": [47, 52, 54, 55, 59, 60, 68, 69, 81, 81, 87, 91, 96, 104, 104, 108, 115, 124, 125, 128, 134, 139, 146, 148, 160, 167, 173, 181, 183, 186, 190, 191, 207, 210, 222, 228, 229, 230, 241, 254, 260, 262, 272, 272, 287, 290, 303, 309, 310, 318, 334, 337, 342, 346, 360, 363, 374, 376, 387, 388, 398, 398, 418, 423, 427, 427, 436, 442, 456, 467, 491, 494, 543, 548, 551, 554, 576, 578]}, "(0, ζ, 0)": {"ζ = 0": [0, 0, 0, 55, 55, 61, 64, 68, 76, 77, 82, 89, 89, 96, 98, 102, 104, 105, 127, 127, 131, 134, 144, 151, 151, 155, 159, 171, 181, 193, 198, 199, 209, 212, 220, 228, 229, 243, 247, 260, 268, 270, 280, 284, 287, 291, 293, 305, 309, 314, 327, 336, 341, 350, 352, 360, 361, 379, 388, 389, 399, 403, 418, 425, 429, 436, 437, 449, 453, 457, 486, 487, 550, 554, 557, 558, 578, 587], "ζ = 1/2*": [50, 51, 54, 57, 58, 60, 70, 78, 81, 85, 90, 94, 101, 104, 108, 112, 117, 122, 122, 134, 139, 140, 146, 151, 154, 159, 167, 168, 177, 184, 192, 202, 203, 209, 223, 230, 238, 242, 243, 247, 256, 264, 269, 269, 294, 301, 306, 309, 315, 321, 331, 334, 342, 353, 358, 361, 363, 371, 383, 383, 396, 398, 416, 417, 427, 430, 442, 447, 460, 462, 490, 493, 546, 548, 552, 554, 575, 578], "ζ = 1": [47, 52, 54, 55, 59, 60, 68, 69, 81, 81, 87, 91, 96, 104, 104, 108, 115, 124, 125, 128, 134, 139, 146, 148, 160, 167, 173, 181, 183, 186, 190, 191, 207, 210, 222, 228, 229, 230, 241, 254, 260, 262, 272, 272, 287, 290, 303, 309, 310, 318, 334, 337, 342, 346, 360, 363, 374, 376, 387, 388, 398, 398, 418, 423, 427, 427, 436, 442, 456, 467, 491, 494, 543, 548, 551, 554, 576, 578]}, "(0, 0, ζ)": {"ζ = 0": [0, 0, 0, 54, 55, 61, 64, 68, 75, 76, 83, 89, 90, 96, 98, 102, 104, 105, 127, 127, 129, 135, 144, 148, 152, 157, 158, 171, 179, 196, 198, 200, 204, 215, 220, 228, 230, 234, 255, 257, 269, 270, 278, 284, 289, 290, 293, 301, 313, 315, 328, 329, 336, 347, 353, 353, 378, 384, 388, 395, 403, 407, 418, 424, 430, 433, 436, 437, 457, 457, 485, 488, 550, 554, 557, 560, 578, 583], "ζ = 1/4*": [18, 18, 33, 48, 48, 62, 67, 70, 75, 76, 82, 89, 90, 96, 99, 100, 102, 104, 125, 126, 132, 134, 145, 149, 154, 157, 160, 166, 184, 195, 197, 197, 202, 206, 224, 230, 234, 234, 258, 258, 270, 272, 276, 281, 290, 290, 292, 300, 313, 315, 328, 329, 338, 345, 353, 353, 379, 384, 389, 394, 402, 405, 420, 424, 430, 432, 436, 437, 457, 457, 486, 487, 551, 555, 556, 559, 578, 582], "ζ = 1/2": [34, 34, 35, 35, 56, 56, 71, 71, 75, 75, 84, 84, 90, 90, 101, 101, 103, 103, 124, 124, 134, 134, 147, 147, 157, 157, 162, 162, 191, 191, 195, 195, 201, 201, 230, 230, 235, 235, 259, 259, 273, 273, 276, 276, 291, 291, 295, 295, 314, 314, 328, 328, 341, 341, 353, 353, 382, 382, 392, 392, 403, 403, 423, 423, 430, 430, 437, 437, 457, 457, 487, 487, 553, 553, 557, 557, 580, 580]}}, "density_of_states": {"bin_width_cm-1": 40, "percent_of_modes": [1, 11, 11, 10, 8, 8, 8, 8, 7, 8, 6, 4, 3, 5, 3]}, "mean_frequency_cm-1": 264, "mean_frequency_by_element_cm-1": {"Li": 299, "P": 412, "S": 233, "I": 62}, "debye_temperature_of_the_mean_frequency_K": 507, "widest_gap_cm-1": 49, "branch_groups": [{"branches": 62, "range_cm-1": [0, 407], "kinetic_energy_percent": {"Li": 46, "S": 41}}, {"branches": 8, "range_cm-1": [416, 467], "kinetic_energy_percent": {"Li": 67, "S": 32}}, {"branches": 2, "range_cm-1": [485, 494], "kinetic_energy_percent": {"Li": 89}}, {"branches": 4, "range_cm-1": [543, 560], "kinetic_energy_percent": {"P": 63, "S": 32}}, {"branches": 2, "range_cm-1": [573, 587], "kinetic_energy_percent": {"P": 60, "S": 33}}], "zero_point_energy_meV_per_atom": 49.2, "vibrational_free_energy_meV_per_atom": {"50 K": 49, "100 K": 46, "200 K": 32, "298 K": 9, "600 K": -100, "1000 K": -302}, "vibrational_entropy_J_per_K_mol_atoms": {"50 K": 2.8, "100 K": 8.2, "200 K": 18.3, "298 K": 26.2, "600 K": 42.1, "1000 K": 54.5}, "isochoric_heat_capacity_J_per_K_mol_atoms": {"50 K": 5.0, "100 K": 10.9, "200 K": 18.1, "298 K": 21.2, "600 K": 23.9, "1000 K": 24.6}, "isochoric_specific_heat_at_298_K_J_per_g_K": 0.767, "mean_on_site_force_constant_N_per_m": {"Li": 43, "P": 382, "S": 140, "I": 32}, "rms_displacement_along_one_axis_at_298_K_Å": {"Li": 0.175, "P": 0.106, "S": 0.123, "I": 0.139}, "rms_displacement_along_one_axis_at_0_K_Å": {"Li": 0.102, "P": 0.049, "S": 0.058, "I": 0.048}, "rms_displacement_by_axis_at_298_K_Å": {"Li": {"a": 0.175, "b": 0.179, "c": 0.174}, "P": {"a": 0.104, "b": 0.105, "c": 0.106}, "S": {"a": 0.122, "b": 0.123, "c": 0.125}, "I": {"a": 0.14, "b": 0.143, "c": 0.136}}}, "structure": {"cell": {"a": 12.497, "b": 7.227, "c": 12.294, "beta": 109.38}, "sites": [["Li", "4a", 0.0223, -0.0108, 0.001], ["Li", "4a", 0, 0.4906, 0.5], ["Li", "4a", 0.194, 0.0618, 0.2673], ["Li", "4a", 0.1922, 0.4533, 0.2646], ["Li", "4a", 0.2048, 0.3162, 0.0106], ["Li", "4a", 0.4194, 0.2504, 0.6729], ["P", "4a", 0.4572, 0.2546, 0.2397], ["S", "4a", 0.0841, 0.2554, 0.1168], ["S", "4a", 0.1314, 0.2433, 0.8025], ["S", "4a", 0.3973, 0.0197, 0.2933], ["S", "4a", 0.3981, 0.4864, 0.2972], ["S", "4a", 0.405, 0.2591, 0.063], ["I", "4a", 0.2015, 0.266, 0.4827]], "relaxed_in": "r²SCAN", "starting_structure": "a calculated one from the Materials Project"}, "ground_state": {"method": "r²SCAN", "program": "dft", "energy_above_hull_meV_per_atom": 0, "magnetic_order": "none"}, "notes_on_the_results": {"notes": ["The zone's boundary is listed only where a wave doubles the cell. The softest mode there has 45% of its kinetic energy on I, 39% on S and 10% on Li. I moves furthest.", "The remaining notes are on the crystal's structure and ground state.", "The competing phase LiI in space group P6_3mc has its ions in tetrahedra, and isn't the usual form, which is rock salt.", "Learned potentials relaxed some other structures of this formula and put them higher, and DFT didn't calculate them, so one may still be lower."]}, "run_times": {"this_property": ["r²SCAN single point (26 atoms, 32 k-points): 29 s on 4 vCPUs (AMD EPYC).", "r²SCAN single point, 351 runs: from 7 s (26 atoms, 32 k-points) to 24 s (52 atoms, 16 k-points) on 16 vCPUs (AMD EPYC), summing to 89 min.", "r²SCAN DFPT permittivity and Born charges with their ground state (26 atoms, 30 k-points, further k-points of its own for the field's response): 29 s on 16 vCPUs (AMD EPYC).", "phonopy, phonon spectrum and thermal properties from given force constants (26 atoms): 7 s on 4 vCPUs (AMD EPYC).", "phonopy, phonon density of states from given force constants (26 atoms): 3 s on 4 vCPUs (AMD EPYC).", "phonopy, phonon dispersion from given force constants (26 atoms): 2 s on 4 vCPUs (AMD EPYC).", "Together these used 24 vCPU-hours."]}}